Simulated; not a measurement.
{"formula": "Sr6TiO8", "space_group": "Fm-3m", "property": "Seebeck coefficient against doping and temperature", "of": {"carriers": "electrons"}, "method": {"name": "Boltzmann equation at a constant relaxation time, on r²SCAN's bands with spin–orbit coupling", "program": "The DFT code and BoltzTraP2 26.3.1", "known_error": "In our only tests with gaps over 1 eV in r²SCAN, on three oxides and TiCoSb, whose gaps reach 2.2 eV, it fell short of all 14 measured coefficients, typically by a third."}, "notes": ["BoltzTraP2 interpolated the bands from 42 k-points that symmetry leaves distinct, and misses further points near the edges by about 2 meV.", "Each mass is that of one parabolic band with as many electrons and the same conductivity or Seebeck coefficient.", "While one sign of carrier conducts, the coefficient depends on how the relaxation time changes with energy, and not on its length. The second set of values has scattering in proportion to the density of states, which in doped crystals missed measurements by more, nearly always falling short, and sometimes had the wrong sign.", "Doping only moves the Fermi level in the static crystal's bands, which is crude at 10²¹ per cm³. Phonon drag and polarons are left out, and whether the crystal can be so doped or so heated isn't calculated.", "The remaining notes are on the crystal's structure and ground state.", "In a wide-gap oxide of Ti, V, Nb, Ta, Mo or W, the gap in r²SCAN is typically 0 to 15% below the measured edge of absorption, by our tests."], "caution": "Some of these results are doubtful; see the notes after them.", "structure": {"cell": {"a": 10.024}, "sites": [["Sr", "24d", 0, 0.25, 0.25], ["Ti", "4a", 0, 0, 0], ["O", "8c", 0.25, 0.25, 0.25], ["O", "24e", 0.203, 0, 0]], "relaxed_in": "r²SCAN", "starting_structure": "a guess, made by putting other elements into a structure that a learned potential had relaxed, and scaling its cell"}, "values": {"net_doping_per_cm3": [1e+18, 1e+19, 1e+20, 1e+21], "seebeck_coefficient_microvolt_per_K": {"300 K": [-630, -436, -260, -114], "600 K": [-758, -560, -364, -180], "900 K": [-808, -609, -411, -218]}, "seebeck_coefficient_with_scattering_by_density_of_states_microvolt_per_K": {"300 K": [-433, -240, -87, -40], "600 K": [-611, -413, -225, -85], "900 K": [-704, -506, -312, -140]}, "conductivity_over_relaxation_time_1e18_per_ohm_m_s": {"300 K": [0.018, 0.18, 1.7, 14], "600 K": [0.012, 0.12, 1.2, 11], "900 K": [0.0091, 0.09, 0.9, 8.2]}, "fermi_level_above_the_conduction_band_bottom_eV": {"300 K": [-0.1, -0.04, 0.02, 0.12], "600 K": [-0.3, -0.18, -0.06, 0.08], "900 K": [-0.53, -0.35, -0.17, 0.02]}, "conductivity_mass_in_electron_masses": {"300 K": [1.5, 1.6, 1.7, 2.1], "600 K": [2.3, 2.3, 2.3, 2.6], "900 K": [3.1, 3.1, 3.1, 3.4]}, "seebeck_mass_in_electron_masses": {"300 K": [2.9, 3.0, 3.4, 4.2], "600 K": [3.9, 3.9, 3.9, 4.0], "900 K": [3.8, 3.8, 3.8, 3.7]}, "highest_power_factor_over_relaxation_time_1e10_W_per_m_K2_s": {"300 K": 18, "600 K": 35, "900 K": 39}, "doping_at_that_power_factor_per_cm3": {"300 K": 7e+20, "600 K": 1e+21, "900 K": 1e+21}, "seebeck_coefficient_at_that_power_factor_microvolt_per_K": {"300 K": -135, "600 K": -180, "900 K": -218}, "gap_of_these_bands_eV": 3.73}, "ground_state": {"method": "r²SCAN", "program": "dft", "energy_above_hull_meV_per_atom": 74, "magnetic_order": "none"}, "notes_on_the_results": {"notes": ["The bands have a gap of 3.73 eV, against a gap of 3.73 eV without spin–orbit coupling.", "Within 0.3 eV of their bottom, the conduction bands have minima at Γ (one valley), at Γ (one valley, shared by 2 bands, 0.04 eV higher) and at Γ (one valley, 0.06 eV higher).", "The highest power factor is sought among the dopings of 10¹⁷ to 10²¹ per cm³ that give the coefficient the carriers' own sign, and leave the Fermi level within 0.5 eV of the gap. At 600 and 900 K it is still rising at one of those limits."]}, "run_times": {"this_property": ["r²SCAN+SOC single point with band energies, 2 runs (15 atoms, 4×4×4 k-mesh): 9 s (bands at 16 k-points) and 23 s (bands at 58 k-points) on 16 vCPUs (AMD EPYC).", "BoltzTraP2, band interpolation and Boltzmann transport (15 atoms, 19 bands, 42 irreducible k-points): 10 s on 4 vCPUs (AMD EPYC).", "BoltzTraP2, band interpolation and search for valleys (15 atoms, 19 bands, 42 irreducible k-points): 2 s on 4 vCPUs (AMD EPYC).", "Together these used 9.3 vCPU-minutes."]}}